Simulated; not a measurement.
{"formula": "PdAgZn4", "space_group": "F-43m", "property": "plasma frequency and Fermi velocity", "method": {"name": "r²SCAN", "program": "The DFT code and BoltzTraP2 26.3.1", "known_error": "In our tests on 28 metals, its plasma frequencies missed the measured ones by 13% in the median and were mostly too high, most of all in the magnets Fe and FeSn, at 1.7 and 2.6 times the measured."}, "notes": ["BoltzTraP2 interpolated the bands from 84 irreducible k-points. The sums over the Fermi surface are at 300 K, without spin–orbit coupling. The plasma frequency is Drude's, unscreened. All electrons are taken to have one mean free path λ, which isn't calculated. Correlations that make electrons heavier are left out."], "values": {"plasma_frequency_eV": 6.46, "rms_fermi_velocity_1e5_m_per_s": 8.51, "resistivity_times_mean_free_path_1e-16_ohm_m2": 10.5}, "structure": {"cell": {"a": 7.015}, "sites": [["Pd", "4a", 0, 0, 0], ["Ag", "4c", 0.25, 0.25, 0.25], ["Zn", "16e", 0.6252, 0.6252, 0.6252]], "relaxed_in": "r²SCAN", "starting_structure": "a calculated one from the Alexandria database"}, "ground_state": {"method": "r²SCAN", "program": "dft", "energy_above_hull_meV_per_atom": 82, "magnetic_order": "none"}, "notes_on_the_results": {"notes": ["On their own k-mesh, these sums have 0.32 states per eV and atom at the Fermi level."]}, "run_times": {"this_property": ["r²SCAN single point with band energies, 3 runs (6 atoms, 8×8×8 k-mesh): from 10 s (bands at 45 k-points) to 40 s (bands at 320 k-points) on 4 vCPUs (Intel Xeon), summing to 71 s.", "BoltzTraP2, band interpolation and Boltzmann transport, 2 runs (6 atoms, 4 bands): 13 s (45 irreducible k-points) and 13 s (84 irreducible k-points) on 4 vCPUs (AMD EPYC).", "Together these used 6.5 vCPU-minutes."]}}